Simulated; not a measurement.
{"formula": "CaLa4S5", "space_group": "I4/m", "property": "orbital make-up of the electronic states", "method": {"name": "r²SCAN+rVV10, with Löwdin's projections of the states", "program": "our DFT code", "known_error": "In our tests on 61 crystals, our DFT code and VASP agreed within 0.05 eV on a centre and 1 point on a share nine times in ten, but another choice of orbitals often changes a share by 10 to 60% of itself, and typically moves a centre by 0.1 eV, or by 0.3 for an early metal's d and 0.7 for a metal's p."}, "notes": ["Our DFT code projects the states on free atoms' orbitals, made orthogonal by Löwdin's method, and our own script averages over energy, so counts and shares are approximate.", "A shell's centre is the mean energy of the middle 80% of its filled states, over all its element's atoms, and its marks are the means around their 10% and 90% points. Its count includes its share of the bonds, so a formally empty shell has one too.", "Energies are from the Fermi level, and states are counted down to −12 eV, or −17 for La 5d and S 3p. A shell may have gaps between its marks, so its centre is a mean and needn't be a level. Weight in a distant band can pull a mark far out, and the centre too.", "Densities of states are of both spins, and are converged to about 5%, except beside narrow peaks and in dips. Those at the Fermi level are averaged over about 0.1 eV, so beside a steep edge they take in its tail.", "The rest of the states lies in shells that aren't named, such as most elements' outer s, or in no orbital, as between the atoms. Most metals' empty p shells aren't projected on, so their neighbours' counts and shares take in part of that weight.", "The empty d shell of Ca is projected on for the shares, and not for the counts.", "The d shells of Ca and La are wide enough to take in part of the neighbours' states, so their weight in the filled states and at the Fermi level can be too high.", "The f shell of La is empty in the free atom, so its count is mixed in from other states, and its weight in the filled states and at the Fermi level depends much on the projection."], "values": {"filled_shells": {"La 5d": {"electrons_per_atom": 2.1, "centre_eV": null, "lower_mark_eV": null, "upper_mark_eV": -0.3}, "La 4f": {"electrons_per_atom": 0.2, "centre_eV": -2.72, "lower_mark_eV": -5.0, "upper_mark_eV": -0.1}, "S 3p": {"electrons_per_atom": 4.6, "centre_eV": -4.61, "lower_mark_eV": -5.5, "upper_mark_eV": -3.9}}, "states_at_the_fermi_level_per_eV_per_atom": 0.44, "mean_states_per_eV_per_atom_in_ranges_from_the_fermi_level": {"−1.5 to 0 eV": 0.26, "−0.3 to 0 eV": 0.41, "0 to 0.3 eV": 0.53, "0 to 1.5 eV": 0.78}, "shares_at_the_fermi_level_percent": {"La 5d": 68, "La 4f": 15, "S 3p": 6, "Ca 3d": 5, "the rest": 6}, "states_at_the_fermi_level_per_eV_per_atom_of_its_element": {"Ca 3d": 0.24, "La 5d": 0.74, "La 4f": 0.16, "S 3p": 0.053}}, "structure": {"cell": {"a": 9.219, "c": 5.833}, "sites": [["Ca", "2a", 0, 0, 0], ["La", "8h", 0.1988, 0.4013, 0], ["S", "2b", 0, 0, 0.5], ["S", "8h", 0.0978, 0.7085, 0]], "relaxed_in": "r²SCAN+rVV10", "starting_structure": "a calculated one from the Alexandria database"}, "ground_state": {"method": "r²SCAN+rVV10", "program": "our DFT code", "energy_above_hull_meV_per_atom": 30, "magnetic_order": "none"}, "notes_on_the_results": {"notes": ["Part of La 5d lies far down, among the s bands, which pull its lower mark down to −10.1 eV, and can pull its centre too, which comes out at −3.54 eV, so neither is given as a value.", "Within 1.5 eV of the Fermi level the density of states, per eV and atom and averaged over about 0.1 eV, is highest (2.34) at the upper end of that range. Within 1.5 eV of the Fermi level it is lowest (0.086) at the lower end of that range."]}, "run_times": {"this_property": ["Our DFT code, r²SCAN+rVV10 single point with density of states, 2 runs (10 atoms, 7×7×7 k-mesh, 13×13×13 k-mesh for the density of states): 35 to 42 s each on 16 vCPUs (AMD EPYC).", "Of these, the runs added for the analysis of the shells (methods run: r²SCAN+rVV10) used 11 vCPU-minutes.", "Of these, the runs added for the analysis of the Fermi level (methods run: r²SCAN+rVV10) used 9.3 vCPU-minutes.", "A calculation may also rest on runs that weren't added for it."]}}